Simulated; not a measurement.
{"step": "MoOCl4* + B* → MoOCl3* + BCl*", "covered_by": "B*, 26 in the cell, or 23.2 a nm²", "face": "Mo(110)", "about": "Part of a network of reactions for the thermal atomic layer deposition of Mo on itself. The slab was cut from the crystal at rev-vdW-DF2's lattice (a = 3.149 Å), and is 6.7 Å thick, with its lowest 50% of atoms held. In rev-vdW-DF2's tests of this slab with Cl, CO and an adatom, a finer k-mesh than the energies' moved an energy of adsorption by up to 0.03 eV (1.5%), a wider cell (where the site was the same) by 0.02 eV (0.8%), and more held layers by 0.02 eV (0.9%), where the percentages are of those energies' mean size. ", "method": "Plane-wave PAW DFT in our DFT code. rev-vdW-DF2 made the structures and vibrations, from starts that learned potentials proposed, and r²SCAN+rVV10, optB88-vdW and RPBE are single points on those structures. optB88-vdW is close kin to rev-vdW-DF2, so their agreement shows little. RPBE has no dispersion, so it binds large fragments too weakly, to the slab and to each other. A star marks what is adsorbed. Energies are electronic, with no zero-point energy unless they say so. PET-MAD ran with D3 dispersion. The slab is Mo64, with its lowest 32 atoms held, in a cell of 1.12 nm² by 27.5 Å, with a dipole correction. Its k-mesh is 2×2 shifted for structures and 3×3 for energies, which are extrapolated from a Gaussian smearing of 0.2 eV. Each energy had a search for lower electronic states. rev-vdW-DF2's also tested for a magnet, and the other methods have spin only where it found one. In a bond or a structure the slab's atoms are marked (s) and the layer's (l), and z is from the slab's highest atom under the layer alone. Atoms count as bonded within 1.22 times the sum of their covalent radii plus 0.1 Å, and hollows of different stacking aren't told apart. Wavenumbers are with the slab held still, so by the reduced mass the stretch of a bond to one of its atoms is too low, by up to about half where that atom is much the lighter. The layer is held still too, so the stretch of a heavy atom's bond to one of its light atoms can be several times too low. The layer serves as the surface. Its atoms stay near their places in the lowest arrangement found in which all touch the slab, and none of the slab's moves by over about 1.8 Å. Each energy is taken against that layer alone. Whatever the equation names is added to the whole layer. Whether such a layer would form, or last at a process's temperature, isn't tested here. Each reactant and product is at its lowest found, in a cell of its own with the whole layer. But MoOCl4* was sought by landing the free molecule, so a lower form may lie behind a barrier. A path may pass through such a form, and the values still count from the given one.", "the_layer_alone_in_rev-vdW-DF2": {"copies_by_their_bonds": {"B to 3 Mo": 22, "B to 4 Mo": 4}, "contacts_of_bonding_length_between_copies": {"B–B": 40}}, "search": "The learned potential PET-MAD began 18 scans and 40 guesses with the bonds half made, and refined the lowest. DFT tried 2 of its lowest paths, and a lower one may exist. Moves between sites are taken to be faster than the step.", "known_errors": ["Against 15 barriers of small molecules on Ru, Rh, Ir and NiAl, derived from measurements (three are those of functionals that match molecular beams, one of them RPBE), the mean absolute error was 0.41 eV (46% of the mean size) in rev-vdW-DF2, 0.50 (55%) in r²SCAN+rVV10, 0.35 (39%) in optB88-vdW and 0.16 (18%) in RPBE. On average rev-vdW-DF2 put the 7 from the gas 0.56 eV (77%) too low, the 5 splittings on the surface 0.29 eV (31%) too low and the 3 recombinations 0.28 eV (22%) too high. In rev-vdW-DF2, 29 differences between them of over 0.2 eV (0.87 on average) were 58% off, and 86% had the right sign. So rev-vdW-DF2 missed our pass mark (0.2 eV and 25%, with differences under 50% off and 85% right in sign). RPBE met it. Trends between faces are barely tested. No measured case had a halogen, a precursor or a large ligand, or was on Mo or a silicide.", "In all 26 whole reactions that were checked against tabulated enthalpies (of metal halides, carbonyls and RuO₄), all four methods put the way from the gaseous precursor to the film too far uphill, by a mean 1.6 to 1.9 eV a molecule (47% to 57% of the mean size). Their spread doesn't show this error, and how it's shared among the steps is unknown.", "That check is of clean faces. Among spectators only two values were checked, water's binding among O on Ru and CO's barrier to burning among O on Rh (with 0.44 of a layer, against the measured 0.5), and the mean absolute error was 0.18 eV (20% of the mean size) in rev-vdW-DF2, 0.33 (37%) in r²SCAN+rVV10, 0.18 (21%) in optB88-vdW and 0.27 (30%) in RPBE. These are too few for a pass.", "A lower arrangement may exist. A fragment that is no step's reactant has seldom had such a start.", "Of 161 random states and tops on covered faces, a search twice as long from another seed found one lower by over 0.1 eV for 29 (18%), by 1.12 eV at most, and only a higher one for 25. It found one for 1 of the 2 that had none.", "In 14 random cases with no spin in the narrower cells, VASP's r²SCAN+rVV10 gave the saddles' heights over their two ends within 0.008 eV of this program's on average (1.0% of their mean size), and 0.04 eV at worst."], "outcome": "The top is a saddle that was converged on DFT's forces, with a negative curvature along its mode. DFT relaxations from its two sides gave the structures before and after it. Those could stop at 0.05 eV/Å, so either may be a shelf and no true minimum. It's the highest point of a path of several stages, not all of which DFT followed. The reactants are still whole on both sides of this saddle, so it only changes how they're bound. A further search went on from there towards the products, and its top lies 0.09 eV lower in rev-vdW-DF2.", "top_above_the_reactants_eV": {"covered": {"rev-vdW-DF2": 1.03, "r²SCAN+rVV10": 1.33, "optB88-vdW": 1.06, "RPBE": 1.51, "range": "0.48 eV, 39% of their mean size (0.30 eV without RPBE)"}, "clean": {"rev-vdW-DF2": 0.74, "r²SCAN+rVV10": 0.92, "optB88-vdW": 0.72, "RPBE": 0.68}}, "top_above_the_products_eV": {"covered": {"rev-vdW-DF2": 2.79, "r²SCAN+rVV10": 2.89, "optB88-vdW": 2.53, "RPBE": 2.84, "range": "0.36 eV, 13% of their mean size (0.36 eV without RPBE)"}, "clean": {"rev-vdW-DF2": 1.09, "r²SCAN+rVV10": 1.16, "optB88-vdW": 1.1, "RPBE": 1.13}}, "reaction_energy_eV": {"covered": {"rev-vdW-DF2": -1.76, "r²SCAN+rVV10": -1.56, "optB88-vdW": -1.47, "RPBE": -1.32, "range": "0.44 eV, 29% of their mean size (0.29 eV without RPBE)", "signs": "agree"}, "clean": {"rev-vdW-DF2": -0.35, "r²SCAN+rVV10": -0.24, "optB88-vdW": -0.38, "RPBE": -0.45}}, "rise_of_the_top_from_the_clean_face_eV": {"rev-vdW-DF2": 3.47, "r²SCAN+rVV10": 3.9, "optB88-vdW": 3.44, "RPBE": 3.07, "range": "0.83 eV, 24% of their mean size (0.46 eV without RPBE)", "signs": "agree"}, "rates": {"about": "By transition-state theory, at kT/h over the highest in free energy of the top and the two sides, with no tunnelling, diffusion or count of equivalent paths. Where two fragments meet, a constant is per site, and is to be multiplied by both coverages. The adsorbate's atoms vibrate harmonically on a rigid slab, with imaginary modes and those under 50 cm⁻¹ raised to that, which understates the entropy of what is loosely bound. They leave out the layer's own vibrations and the entropy of its arrangements.", "°C": [200, 300, 400], "forward": {"rev-vdW-DF2_zero_point_change_to_the_top_eV": 0.0, "rev-vdW-DF2_prefactor_over_the_top_at_300_°C_per_s": "4.6e+11", "log10_rate_constant_per_s": {"rev-vdW-DF2": [0.7, 2.6, 4.0], "r²SCAN+rVV10": [-2.4, 0.0, 1.8], "optB88-vdW": [0.4, 2.3, 3.7], "RPBE": [-4.4, -1.6, 0.3], "range": [5.1, 4.2, 3.7], "range_without_RPBE": [3.1, 2.6, 2.2]}}, "backward": {"rev-vdW-DF2_zero_point_change_to_the_top_eV": -0.01, "rev-vdW-DF2_prefactor_over_the_top_at_300_°C_per_s": "9.6e+12", "log10_rate_constant_per_s": {"rev-vdW-DF2": [-16.6, -11.4, -7.8], "r²SCAN+rVV10": [-17.7, -12.3, -8.5], "optB88-vdW": [-13.9, -9.2, -5.9], "RPBE": [-17.2, -11.9, -8.2], "range": [3.8, 3.1, 2.6], "range_without_RPBE": [3.8, 3.1, 2.6]}}}, "in_rev-vdW-DF2": {"apart": {"MoOCl4*": "Cl to 1 B; O to 1 B", "B*": "B to 6 B and 1 Mo", "MoOCl3*": "Mo to 6 B and 1 Mo; Cl to 1 B (×2); O to 2 B", "BCl*": "B to 6 B and 1 Mo"}, "along_the_path": {"before": {"eV_against_the_top_on_the_structures_mesh": -0.11, "parting_Mo1–Cl4_Å": 2.26, "forming_Cl4–B7_Å": 4.21, "bonded": "Cl to 1 B; O to 1 B; B to 5 B and 1 Mo"}, "top": {"eV_against_the_top_on_the_structures_mesh": 0.0, "parting_Mo1–Cl4_Å": 2.29, "forming_Cl4–B7_Å": 3.32, "bonded": "Mo to 1 B; Cl to 1 B; O to 1 B; B to 5 B and 1 Mo"}, "after": {"eV_against_the_top_on_the_structures_mesh": -0.31, "parting_Mo1–Cl4_Å": 2.31, "forming_Cl4–B7_Å": 3.13, "bonded": "Mo to 2 B; Cl to 1 B (×2); O to 1 B; B to 5 B and 1 Mo"}}, "at_the_top": {"bonds_to_the_slab_Å": {"Mo1–B(l)": [2.73], "Cl3–B(l)": [1.88], "O6–B(l)": [1.38], "B7–B(l)": [1.74, 1.74, 1.76, 1.77, 2.12], "B7–Mo(s)": [2.31]}, "own_bonds_Å": {"Mo1–Cl2": 2.3, "Mo1–Cl3": 2.55, "Mo1–Cl4": 2.29, "Mo1–Cl5": 2.28, "Mo1–O6": 1.88}, "bader_charge_e": -1.21, "bader_charges_e": {"Mo1": 1.89, "Cl2": -0.41, "Cl3": -0.56, "Cl4": -0.45, "Cl5": -0.4, "O6": -1.25, "B7": -0.04}, "work_function_eV": {"the_layer_alone": 5.95, "with_it": 5.98}, "moment_of_the_cell_μB": 0.75, "wavenumbers_cm-1": "14i 42 60 78 89 112 132 144 155 192 235 314 317 345 349 372 404 415 588 656 794", "structure_Å": "Mo1 0.00 0.00 3.78; Cl2 -0.57 2.14 4.38; Cl3 0.47 -2.48 3.43; Cl4 2.18 0.19 4.43; Cl5 -0.85 -0.81 5.74; O6 -1.50 -0.30 2.70; B7 4.30 0.93 1.98; B(l) 0.98 -0.39 1.26; B(l) 0.80 -2.33 1.59; B(l) -2.15 -0.24 1.49; Mo(s) 4.43 0.78 -0.32; B(l) 4.09 -0.77 1.55; B(l) 2.74 0.32 1.39; B(l) 2.71 2.09 1.22; B(l) 5.67 -0.05 1.55; B(l) 5.73 1.74 1.41"}}, "notes": ["The equation's B* is a further atom on the whole layer, which is often bound more weakly than the layer's own, and its coverage isn't the layer's. Handing the same piece to the layer's own atoms is another step, the plain splitting.", "MoOCl4* is bound differently on the clean face (Mo to 4 Mo; Cl to 3 Mo (×2); Cl to 2 Mo; O to 3 Mo), so the two faces' values are of unlike states.", "MoOCl4* is taken as it lands from the gas, with no full bond from its Mo to the slab. A form with one may be much lower, and may be the one in which it lands on another face.", "The two faces' tops are bound in unlike ways, so their difference includes a change of path."], "doubts": ["Some of these results are doubtful; see the notes after them."], "notes_on_the_results": {"doubts": ["In rev-vdW-DF2 2 of 5 starts of MoOCl4* didn't stay as they were. The lowest of those became MoOCl3* + Cl*, 0.17 eV below the given state, which may be short-lived.", "In rev-vdW-DF2 2 of 4 starts of MoOCl4* on the clean face didn't stay as they were. The lowest of those became MoOCl2* + 2 Cl*, 1.17 eV below the given state, which may be short-lived.", "On PET-MAD 63 of 64 starts of MoOCl4* on the clean face broke up, so it may split as it lands. Its state is only the lowest that stayed whole.", "In rev-vdW-DF2 1 of 5 starts of MoOCl3* on the clean face didn't stay as they were. The lowest of those became MoOCl2* + Cl*, 0.23 eV below the given state, which may be short-lived.", "On PET-MAD 60 of 64 starts of MoOCl3* on the clean face broke up, so it may split as it lands. Its state is only the lowest that stayed whole."]}, "run_times": ["a search for a fragment's layers with the learned potential PET-MAD (90 atoms): 1,291 s on 16 vCPUs (AMD EPYC).", "anneals by molecular dynamics, and relaxations with a learned potential, and not DFT (90 atoms): 108 s on one shared H100.", "relaxations with a learned potential, and not DFT (90 atoms): 1 s on one shared H100.", "rev-vdW-DF2 relaxation of a slab in our DFT code, 5 runs (90 atoms): 45 to 254 s each on 16 vCPUs (AMD EPYC, Intel Xeon).", "rev-vdW-DF2 single point on a slab in our DFT code, with a search for lower electronic states, 4 runs (90 to 97 atoms): 60 to 1,133 s each on 16 vCPUs (AMD EPYC, Intel Xeon).", "a search for a fragment's poses with the learned potential PET-MAD (96 atoms): 953 s on 16 vCPUs (Intel Xeon).", "a search for a step's saddles with the learned potential PET-MAD, 2 runs (97 atoms): 2,078 to 2,919 s each on 16 vCPUs (Intel Xeon).", "rev-vdW-DF2 search for a saddle and its ends in our DFT code, with the learned potential PET-MAD choosing the steps, 2 runs (97 atoms): 2,129 to 13,823 s each on 16 vCPUs (AMD EPYC, Intel Xeon).", "r²SCAN+rVV10 single point on a slab in our DFT code, with a search for lower electronic states, 2 runs (90 to 97 atoms): 189 to 630 s each on 16 vCPUs (AMD EPYC, Intel Xeon).", "optB88-vdW single point on a slab in our DFT code, with a search for lower electronic states, 2 runs (90 to 97 atoms): 83 to 644 s each on 16 vCPUs (AMD EPYC, Intel Xeon).", "RPBE single point on a slab in our DFT code, with a search for lower electronic states, 2 runs (90 to 97 atoms): 106 to 401 s each on 16 vCPUs (AMD EPYC, Intel Xeon).", "rev-vdW-DF2 force constants of an adsorbate by finite differences in our DFT code, 2 runs (97 atoms): 1,501 to 2,418 s each on 16 vCPUs (Intel Xeon)."]}